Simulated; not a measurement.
{"formula": "MgZn3S4", "space_group": "P-43m", "property": "point defect", "of": {"defect": "N on S's site"}, "method": {"name": "HSE06 supercell at one k-point, with the atoms held where r²SCAN left them after a search in PBEsol, and corrected for its size", "program": "VASP 6.6.1, with our DFT code for the band gap and the permittivities, and pydefect 0.10.1 for the correction", "known_error": "Only two deep acceptors' levels were checked, which were 0.06 and 0.13 eV deeper than measured; it binds localised holes less deeply than our study in r²SCAN, by up to 2 eV in the widest gaps."}, "notes": ["VASP then ran HSE06 on six of the defect's structures and on the perfect cell, with the atoms held. Those are the states that were stable in r²SCAN or might become so, and the hybrid hasn't tested any other charge. The valence-band top is the perfect cell's highest level, moved by r²SCAN's step from its k-point to the true top, and the gap of 3.6 eV is HSE06's by our DFT code.", "Only the nearest neighbours are listed, so longer bonds may be left out.", "The remaining notes are on the crystal's structure and ground state.", "The gap in r²SCAN is typically 20 to 30% too narrow, by our tests."], "caution": "Some of these results are doubtful; see the notes after them.", "structure": {"cell": {"a": 5.458}, "sites": [["Mg", "1a", 0, 0, 0], ["Zn", "3c", 0, 0.5, 0.5], ["S", "4e", 0.2562, 0.2562, 0.2562]], "relaxed_in": "r²SCAN", "starting_structure": "a calculated one from the Materials Project"}, "values": {"host_band_gap_eV": 3.57, "stable_charges": null, "transition_levels": [{"charges": "+2/0", "above_valence_band_eV": null, "below_conduction_band_eV": null}, {"charges": "0/-1", "above_valence_band_eV": 0.56, "below_conduction_band_eV": 3.01}]}, "ground_state": {"method": "r²SCAN", "program": "our DFT code", "energy_above_hull_meV_per_atom": 19, "magnetic_order": "none"}, "notes_on_the_results": {"notes": ["Charges from +3 to −1 were calculated, in a supercell of 48 atoms whose images lie 9.5 Å apart. There, at one mean-value k-point, away from Γ, VASP relaxed 20 defect structures with PBEsol, and then, with r²SCAN, the best at each charge that the defect held. A relaxation stops, often at its first step in the second functional, once it is predicted to gain under 4 meV more in the first or 8 meV in the second, and that gain is counted. One that runs out of steps may have up to 50 meV left. The size correction (after Kumagai and Oba) uses a static permittivity of 8.0.", "The study in r²SCAN has these doubts. The closed shell at a charge of +1 came out unstable beside a stable open one, from whose structure it wasn't started. So a lower form or spin of it may have been missed, and its energy and levels aren't settled. The hybrid ran only on its structures, so a level beside a charge of +1 isn't settled here either.", "As the Fermi level rises through the gap, the defect's charge seems to go from +2 to 0, then −1. (+2/0) isn't settled, and came out 0.26 eV above the valence-band top and 3.31 eV below the conduction-band bottom. It takes more than one electron at once (negative U), and there the charge +1 lies 0.55 eV higher. (0/−1) lies 0.56 eV above the valence-band top and 3.01 eV below the conduction-band bottom.", "Counting from the valence-band top, the study from r²SCAN's energies, in the same gap, has (+2/0) unsettled at 0.06 eV; (0/−1) at 0.79 eV. That study's energy at a charge of 0 isn't plain r²SCAN's, whose self-interaction tends to spread a carrier. The trapped hole's energy is taken from its orbital, as calculated in the same structure without that carrier. Not all of that study's levels are settled.", "At a charge of −1, it has 3 Zn at 1.96 Å and 1 Mg at 2.02 Å, where S had 3 Zn at 2.34 Å and 1 Mg at 2.42 Å. At a charge of 0, with one unpaired electron and 72% of the atoms' spin on one N, it has 3 Zn at 2.02 Å and 1 Mg at 2.18 Å, where S had 3 Zn at 2.34 Å and 1 Mg at 2.42 Å. At a charge of +2, with one unpaired electron and 85% of the atoms' spin on one S and one N, it has 1 S at 1.68 Å, 2 Zn at 2.11 Å and 1 Mg at 2.14 Å, where S had 3 Zn at 2.34 Å and 1 Mg at 2.42 Å (of which 1 Zn is now 3.21 Å away), and lies 0.3 Å off the site, and one S atom has moved 2.2 Å towards the defect's site.", "At a charge of +3, HSE06 leaves a force of 1.5 eV/Å, net of any in the perfect cell, on an atom of a localised state that misses being stable by 0.13 eV, so that state might gain up to some tenths of an eV by relaxing. With self-interaction taken out, the study in r²SCAN traps a hole 0.79 eV from the valence-band top, at a charge of 0. Methods can differ by half an eV or more on such a carrier, even on one structure.", "That near the valence-band top, and at so high a charge, (+2/0) may not lie in the gap at all, given the error of the correction for the cell's size.", "HSE06 often makes so wide a gap too narrow, by a few tenths of an eV or, in the widest, by over 2 eV, so levels may lie further from one edge or both than is given, and one just inside the true gap may be missed."]}, "run_times": {"this_property": ["Our DFT code, r²SCAN single point (8 atoms, 54 k-points): 6 s on 4 vCPUs (AMD EPYC).", "Our DFT code, HSE06 single point with band energies (8 atoms, 54 k-points, bands at 1 k-point): 13 s on 16 vCPUs (AMD EPYC).", "Our DFT code, r²SCAN single point with band energies (8 atoms, 108 k-points, bands at 4 k-points): 4 s on 4 vCPUs (AMD EPYC).", "Our DFT code, r²SCAN DFPT Γ-point phonons, permittivity and Born charges with their ground state (8 atoms, 5×5×5 k-mesh, further k-points of its own for the field's response): 27 s on 16 vCPUs (Intel Xeon).", "pydefect, finite-size charge corrections, 30 runs: 2 to 3 s each on 4 vCPUs (Intel Xeon), summing to 70 s.", "Its runs, timed or not, include those on the perfect crystal, and the semilocal search for the defect's structures."]}}